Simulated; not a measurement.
{"formula": "Tl3Mn2CrF9", "space_group": "C2/m", "property": "magnetic ground state among collinear orders", "method": {"name": "r²SCAN+U (U = 1.7 eV on Mn and 1 eV on Cr)", "program": "dft", "known_error": "On oxides and halides with a U in our tests, it told rightly whether a magnet has a net moment or is an antiferromagnet in 158 of 184, missed measured ordered moments by 0.3 μB on average, and gave an order to 10 of 11 that really have none. Its competing phases and elements may have used any of our builds. Put on one zero, their energies agreed within 0.13 meV per atom in nine of ten, but about one magnetic run in fifty ended in another state."}, "notes": ["The moments are spins alone, and a site's is that within a sphere whose radius is about 0.4 of its atom's shortest bond.", "A label such as F1 counts that element's sites, in the structure's order.", "The values with spin–orbit coupling rest on a further run, with no atom moved and the spins started along c. All the others leave it out.", "In our tests on five chlorides and bromides, the gap in r²SCAN with a U was up to 1.5 eV too narrow. We have tested no fluoride, whose gap may be several eV too narrow.", "With spin–orbit coupling a gap in r²SCAN+U is usually too narrow, so it needn't be nearer the real one than the gap without.", "With a U, an order of the d orbitals can distort a crystal far more than it really does."], "caution": "Some of these results are doubtful; see the notes after them.", "structure": {"cell": {"a": 10.587, "b": 5.891, "c": 7.36, "beta": 92.92}, "sites": [["Tl", "2a", 0, 0, 0], ["Tl", "4i", 0.3277, 0, 0.6646], ["Mn", "4i", 0.3386, 0, 0.1656], ["Cr", "2c", 0, 0, 0.5], ["F", "2b", 0, 0.5, 0], ["F", "4e", 0.25, 0.25, 0], ["F", "4i", 0.1856, 0, 0.3321], ["F", "8j", 0.0734, 0.2413, 0.666]], "relaxed_in": "r²SCAN+U (U = 1.7 eV on Mn and 1 eV on Cr)", "starting_structure": "a calculated one from the Alexandria database"}, "values": {"magnetic_order": "antiferromagnetic", "kind_of_order_is_decided_in_this_method": true, "net_moment_μB_per_formula_unit": 0.0, "site_moments_μB": {"Mn": [4.22, -4.22], "Cr": [3.14, -3.14], "F1": [0.05, -0.05], "F4": [0.03, -0.03]}, "with_spin_orbit": {"sizes_of_spin_moments_μB": {"Mn": 4.22, "Cr": 3.14}}, "without_it_on_the_same_k_points": {"sizes_of_spin_moments_μB": {"Mn": 4.22, "Cr": 3.14}}, "list_of_orders": [{"order": "the ground state's order (spins opposed in none of the Cr–Mn pairs at 4.15 Å, all of the Mn–Mn pairs at 4.21 Å, none at 4.30 Å and all of the Cr–Mn pairs at 4.45 Å)", "energy_meV_per_magnetic_atom": -13.4}, {"order": "spins opposed in none of the Cr–Mn pairs at 4.15 Å, none of the Mn–Mn pairs at 4.21 Å, all at 4.30 Å and all of the Cr–Mn pairs at 4.45 Å", "energy_meV_per_magnetic_atom": -9.5}, {"order": "spins opposed in none of the Cr–Mn pairs at 4.15 Å, all of the Mn–Mn pairs at 4.21 Å, all at 4.30 Å and none of the Cr–Mn pairs at 4.45 Å", "energy_meV_per_magnetic_atom": -8.7}, {"order": "spins opposed in all of the Cr–Mn pairs at 4.15 Å, all of the Mn–Mn pairs at 4.21 Å, all at 4.30 Å and all of the Cr–Mn pairs at 4.45 Å", "energy_meV_per_magnetic_atom": -6.7}, {"order": "parallel spins", "energy_meV_per_magnetic_atom": 0}, {"order": "Cr opposed to Mn (spins opposed in all of the Cr–Mn pairs at 4.15 Å, none of the Mn–Mn pairs at 4.21 Å, none at 4.30 Å and all of the Cr–Mn pairs at 4.45 Å)", "energy_meV_per_magnetic_atom": 1.7}]}, "ground_state": {"method": "r²SCAN+U", "program": "dft", "energy_above_hull_meV_per_atom": 20}, "notes_on_the_results": {"notes": ["By their coarse meshes of k-points, the list's energies can be several meV off.", "The crystal's relaxation began in space group P-3m1 with 15 atoms in the primitive cell, and didn't keep that symmetry.", "Spins are parallel out to 4.15 Å, and opposed in all of the Mn–Mn pairs at 4.20 Å and in none at 4.30 Å. The spins form (100) layers 1.7 to 1.9 Å apart, three up and three down. The pairs that F bridges at over 140° are Cr–F–Mn at 4.15 Å (177°) and 4.45 Å (175°), 1/3 opposed; and Mn–F–Mn at 4.20 Å (180°) and 4.30 Å (180°), 2/3 opposed.", "This is the lowest state found from 13 collinear starts. The list's distances and energies, per Mn or Cr atom, are from rougher runs with fewer k-points, on the structure relaxed from parallel spins. With the two compared states relaxed and with the full k-points, this state lies 13.6 meV per Mn or Cr atom below parallel spins. The list leaves out further states, from −7.8 up.", "The electrons with a U may settle in several states, and this is the lowest that a search found in this cell. The orbitals with a U have less symmetry than the starting structure, and the atoms were free to follow. A run that starts from free atoms' orbitals, with high parallel spins, ends instead in a metal. That lies 13 meV per atom above the lowest state that a search of the orbitals finds, with both on a starting guess that a learned potential had relaxed and DFT hadn't.", "The ground state's band edges weren't searched for again with spin–orbit coupling, so its gap with that may be too wide."]}}